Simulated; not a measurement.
{"formula": "Al5As3S3", "space_group": "Pmm2", "property": "point defect", "of": {"defect": "F on S's site", "site": ["S", "1b", 0, 0.5, 0.8066]}, "method": {"name": "HSE06 supercell at one k-point, with the atoms held where r²SCAN left them after a search in PBEsol, and corrected for its size", "program": "VASP 6.6.1, with our DFT code for the band gap and the permittivities, and pydefect 0.10.1 for the correction"}, "notes": ["Charges from +1 to −1 were calculated, in a supercell of 55 atoms whose images lie 9.6 Å apart. There, at one mean-value k-point, away from Γ, VASP relaxed eleven defect structures with PBEsol, and then, with r²SCAN, the best at each charge that the defect held. A relaxation stops, often at its first step in the second functional, once it is predicted to gain under 4 meV more in the first or 8 meV in the second, and that gain is counted. One that runs out of steps may have up to 50 meV left. The size correction (after Kumagai and Oba) uses a static permittivity of 8.0 to 9.6 by axis. Of two sites it is on the one that is lowest at a charge of +1, by 0.69 eV in PBEsol. Its other charges were started only there, and on another site its levels may differ.", "Only the nearest neighbours are listed, so longer bonds may be left out.", "The remaining notes are on the crystal's structure and ground state.", "The gap in r²SCAN is typically 20 to 30% too narrow, by our tests."], "structure": {"cell": {"a": 3.878, "b": 11.617, "c": 5.583}, "sites": [["Al", "1a", 0, 0, 0], ["Al", "2g", 0, 0.3462, 0.0311], ["Al", "2h", 0.5, 0.1755, 0.5045], ["As", "1c", 0.5, 0, 0.2621], ["As", "2g", 0, 0.178, 0.7641], ["S", "1b", 0, 0.5, 0.8066], ["S", "2h", 0.5, 0.3367, 0.2687]], "relaxed_in": "r²SCAN", "starting_structure": "a calculated one, made by putting other elements into a structure from the Materials Project or the Crystallography Open Database and relaxing it with the learned potential PET-OMat"}, "values": {"host_band_gap_eV": 2.31, "stable_charges": [1, -1], "transition_levels": [{"charges": "+1/-1", "above_valence_band_eV": 2.05, "below_conduction_band_eV": 0.26}]}, "ground_state": {"method": "r²SCAN", "program": "our DFT code", "energy_above_hull_meV_per_atom": 25, "magnetic_order": "none"}, "notes_on_the_results": {"notes": ["VASP then ran HSE06 on four of the defect's structures and on the perfect cell, with the atoms held. Those are the states that were stable in r²SCAN or might become so, and the hybrid hasn't tested any other charge. The valence-band top is the perfect cell's highest level, moved by r²SCAN's step from its k-point to the true top, and the gap of 2.3 eV is HSE06's by our DFT code.", "As the Fermi level rises through the gap, the defect's charge goes from +1 to −1. (+1/−1) lies 2.05 eV above the valence-band top and 0.26 eV below the conduction-band bottom. It takes more than one electron at once (negative U), and there the charge 0 lies 0.19 eV higher by a hydrogen-like estimate.", "Counting from the valence-band top, the study from r²SCAN's energies, in the same gap, has (+1/−1) at 2.04 eV.", "At a charge of +1, it has 2 Al at 1.85 Å, where S had 2 Al at 2.18 Å, and lies 0.9 Å off the site. At a charge of −1, it has 1 Al at 1.70 Å, where S had 2 Al at 2.18 Å (of which 1 Al is now 3.12 Å away), and lies 1.2 Å off the site."], "on_the_method": {"known_error": "Twenty donors' levels were 0.13 eV from measured ones on average, but the eight deeper than 0.1 eV were 0.3 off and the worst 1.2."}}, "run_times": {"this_property": ["Our DFT code, r²SCAN single point (11 atoms, 32 k-points): 7 s on 4 vCPUs (AMD EPYC).", "Our DFT code, HSE06 single point with band energies (11 atoms, 32 k-points, bands at 4 k-points): 83 s on 16 vCPUs (AMD EPYC).", "Our DFT code, r²SCAN single point with band energies (11 atoms, 72 k-points, bands at 4 k-points): 14 s on 4 vCPUs (AMD EPYC).", "Our DFT code, r²SCAN DFPT Γ-point phonons, permittivity and Born charges with their ground state (11 atoms, 64 k-points, further k-points of its own for the field's response): 47 s on 16 vCPUs (AMD EPYC).", "pydefect, finite-size charge corrections, 15 runs: 2 to 4 s each on 4 vCPUs, summing to 35 s.", "Its runs, timed or not, include those on the perfect crystal, and the semilocal search for the defect's structures."]}}